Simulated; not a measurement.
{"formula": "La2MgPt3Ge4", "space_group": "P-4m2", "property": "optical response and colour of a metal", "method": {"name": "r²SCAN", "program": "dft", "known_error": "In our tests on 21 metals, its reflectance near 633 nm missed the measured one by 4 percentage points in the median, but by 19 to 28 in copper, TiN and AuAl₂, and in an earlier test by 38 in VN."}, "notes": ["The spectrum is that of independent particles, without local fields or spin–orbit coupling. The free electrons' damping isn't calculated, but taken as 0.1 eV. The transitions between bands are smeared by 0.1 eV, and their lifetimes, which would smooth peaks and dips, are left out.", "A reflectance is a flat surface's at normal incidence, and the colour is that of its mirror reflection in daylight. They and ε are means over polarisations. The film is free-standing and has that mean ε, and the sunlight is AM1.5G. The sphere is far smaller than the wavelength, and a value for a range is a mean over photon energy.", "r²SCAN misplaces the f levels of La, so the transitions from or to them are unreliable.", "The lowest plasmon is taken as the first energy at which ε₁ rises through zero with an ε₂ under 2, or under 5 if that zero is sharp. The strongest peak of energy loss can lie far higher. Over 8 eV ε₁ often grazes zero, so the plasmon can be many eV wide, and another zero could have counted. Its energy hasn't been tested against measurement."], "values": {"unscreened_plasma_energy_of_free_electrons_eV": 4.5, "least_unscreened_plasma_energy_over_polarisations_eV": 2.98, "polarisation_of_plasmon_and_onset": "across c", "lowest_plasmon_eV": 13.83, "interband_onset_eV": null, "reflectance_percent": {"450 nm": 43, "550 nm": 44, "633 nm": 43, "650 nm": 44}, "permittivity_at_633_nm": {"ε1": 2.1, "ε2": 12}, "interband_ε2": {"0.5 eV": 42, "0.75 eV": 29, "1 eV": 22, "1.25 eV": 16, "1.5 eV": 15, "2 eV": 12, "3 eV": 13, "5 eV": 7.6}, "colour_CIELAB": {"L*": 72, "a*": -1, "b*": 1, "C*": 2}, "sunlight_absorbed_by_an_opaque_piece_percent": 46, "daylight_through_a_10_nm_film_percent": 33, "width_of_hyperbolic_range_eV": 0.0, "absorption_of_a_small_sphere_in_water_um2_per_um3": {"400 to 700 nm": 17, "700 to 1350 nm": 8.3}, "mean_interband_ε2_from_800_to_2500_nm": 23}, "structure": {"cell": {"a": 4.351, "c": 10.534}, "sites": [["La", "2g", 0, 0.5, 0.2588], ["Mg", "1a", 0, 0, 0], ["Pt", "1b", 0.5, 0.5, 0], ["Pt", "2g", 0, 0.5, 0.6185], ["Ge", "1c", 0.5, 0.5, 0.5], ["Ge", "1d", 0, 0, 0.5], ["Ge", "2g", 0, 0.5, 0.8562]], "relaxed_in": "r²SCAN", "starting_structure": "a calculated one from the Alexandria database"}, "ground_state": {"method": "r²SCAN", "program": "dft", "energy_above_hull_meV_per_atom": 13, "magnetic_order": "none"}, "notes_on_the_results": {"notes": ["The free electrons' plasma energy is 4.50 eV (5.1 across c and 3.0 along c). The plasmon is given for light polarised across c, where the crystal conducts best. That polarisation's ε₁ first rises through zero at 1.86 eV, but with an ε₂ of 12 that is too damped to count as a plasmon. The lowest zero that is sharp, or has little loss, is the plasmon at 13.83 eV.", "For light polarised across c, the ε₂ of the transitions between bands is already over 1 at 0.3 eV, the lowest energy that is looked at, so no onset is given. A clear window, in which it stays under 1 just above the plasmon, is looked for only where the plasmon lies under 5 eV.", "At 633 nm, depending on the polarisation, it reflects 42% across c and 45% along c, a contrast of 3 points.", "The absorption of a small sphere of it in water has no strong, clear peak between 0.5 and 5 eV, but rises to 53 μm² per μm³ by 5 eV. The sphere's plasmon needs ε₁ near −3.5 and a small ε₂.", "From 5.34 eV to 6.38 eV, ε₁ is negative for one polarisation and positive for another, and that is the widest of several such stretches. But to count as hyperbolic it has to be larger in size than ε₂ in both, and no such range is 0.05 eV wide. Within that stretch it comes nearest at 5.62 eV, where ε is 0.87 + 7.2i across c and −0.98 + 8.0i along c."]}, "run_times": {"this_property": ["r²SCAN single point with independent-particle optics (10 atoms, 294 k-points, 147-point k-mesh for the optics, 170 bands, k·p interpolation between the k-points): 98 s on 4 vCPUs (AMD EPYC)."]}}